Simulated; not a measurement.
{"formula": "SrTaO2N", "space_group": "Pc", "property": "band gap", "method": {"name": "HSE06, without phonons or spin–orbit coupling, but for the values that name the coupling", "program": "dft", "known_error": "In our tests on 25 oxides of early transition metals to which it gave 2 to 4 eV, HSE06 missed the measured gap, mostly an edge of absorption, by 0.4 eV on average, and was usually too wide."}, "notes": ["The change that spin–orbit coupling makes to the gap is from HSE06 made self-consistent with it."], "structure": {"cell": {"a": 5.704, "b": 5.686, "c": 9.918, "beta": 125.02}, "sites": [["Sr", "2a", 0, 0.2484, 0], ["Sr", "2a", 0.4968, 0.2577, 0.5016], ["Ta", "2a", 0.2516, 0.247, 0.7593], ["Ta", "2a", 0.7492, 0.2397, 0.2433], ["O", "2a", 0.4336, 0.4894, 0.2137], ["O", "2a", 0.4649, 0.0116, 0.7166], ["O", "2a", 0.9248, 0.2599, 0.4855], ["O", "2a", 0.982, 0.485, 0.7604], ["N", "2a", 0.0066, 0.0117, 0.2575], ["N", "2a", 0.5152, 0.2583, 0.9908]], "relaxed_in": "r²SCAN", "starting_structure": "a calculated one from the Alexandria database"}, "values": {"band_gap_eV": 2.66, "gap_type": "direct", "valence_top_at": "Γ", "conduction_bottom_at": "Γ", "least_direct_gap_eV": 2.66, "band_gap_with_spin_orbit_eV": 2.61, "least_direct_gap_with_spin_orbit_eV": 2.61}, "measured": ["Measured on SrTaO2N (alloy, I4/mcm): band gap 2.16 eV (diffuse reflectance).", "Measured on SrTaO2N (I4/mcm): band gap 2.1 eV.", "Measured on SrTaO2N (alloy, I4/mcm): band gap 2.11 eV.", "Measured on SrTaO2N (perovskite, I4/mcm): optical gap 2.1 eV (powder, 298 K, diffuse reflectance onset).", "Measured on SrTaO2N (perovskite, I4/mcm): optical gap 2.1 eV (powder, from absorption onset wavelength, diffuse reflectance)."], "ground_state": {"method": "r²SCAN", "program": "dft", "energy_above_hull_meV_per_atom": 0, "band_gap_eV": 1.96, "band_gap_with_spin_orbit_eV": 1.91, "magnetic_order": "none"}, "run_times": {"this_property": ["HSE06 single point with band energies (20 atoms, 32 k-points, bands at 3 k-points): 52 s on 16 vCPUs (Intel Xeon).", "HSE06 single point (20 atoms, 18 k-points): 7 s on 16 vCPUs (AMD EPYC).", "HSE06+SOC single point (20 atoms, 18 k-points): 1.9 min on 16 vCPUs (Intel Xeon).", "Together these used 46 vCPU-minutes."]}}